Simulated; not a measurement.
{"formula": "Mg2UMoO6", "space_group": "R3", "property": "electric field gradients and quadrupole couplings", "method": {"name": "r²SCAN+U (U = 1 eV on uranium and 2.7 eV on Mo)", "program": "dft", "known_error": "In our tests on 74 crystals, none a known magnet or with a U, 83 quadrupole couplings lay typically 10% from the measured ones, but small ones can be far off, and in four salts with nearly degenerate d orbitals Fe's Mössbauer splittings were mostly 1.6 to 3 times too large."}, "notes": ["The gradients are for atoms at rest. Vzz is the tensor's principal value of largest size. A coupling is the size of eQVzz/h, for the isotope's tabulated quadrupole moment Q (Stone, IAEA, INDC(NDS)-0833, 2021). A site's number counts its element's sites in the structure's order.", "Spin–orbit coupling is left out, which can move the gradients at and beside U. In our tests it moved some heavy elements' by next to nothing, and Bi's in Bi₂Se₃ by over half.", "The gradients are those of the magnetic state, whose order, uneven filling of the orbitals or slight distortion can give a site a gradient or an asymmetry that the structure's symmetry forbids. Where it makes a site's atoms differ, the largest is given. An NQR line leaves out the hyperfine field of that order, which would split it.", "The remaining notes are on the crystal's structure and ground state.", "The ground state's moments on uranium are the spins alone, without the orbital moments that spin–orbit coupling brings. The real moments on uranium, and their order, may be quite different, or they may vanish.", "The gap in r²SCAN+U may be too narrow, but a U on Mo or W can also open a gap in a crystal that is really a metal.", "r²SCAN+U can choose the wrong magnetic order, or give one to a crystal that really has none."], "caution": "The crystal's structure or ground state is in some doubt; see the notes after the results.", "values": {"sites": {"Mg1": {"Vzz_1e21_V_per_m2": 0.82, "asymmetry": 0.0, "Vzz_axis": "along c", "isotope": "25Mg", "quadrupole_coupling_size_MHz": 3.97, "highest_NQR_line_MHz": 1.19}, "Mg2": {"Vzz_1e21_V_per_m2": 0.9, "asymmetry": 0.0, "Vzz_axis": "along c", "isotope": "25Mg", "quadrupole_coupling_size_MHz": 4.32, "highest_NQR_line_MHz": 1.29}, "U": {"Vzz_1e21_V_per_m2": null}, "Mo": {"Vzz_1e21_V_per_m2": 0.53, "asymmetry": 0.0, "isotope": "95Mo", "quadrupole_coupling_size_MHz": 0.282, "highest_NQR_line_MHz": 0.085}, "O1": {"Vzz_1e21_V_per_m2": 2.78, "asymmetry": 0.5, "isotope": "17O", "quadrupole_coupling_size_MHz": 1.72, "highest_NQR_line_MHz": 0.493}, "O2": {"Vzz_1e21_V_per_m2": 2.38, "asymmetry": 0.68, "isotope": "17O", "quadrupole_coupling_size_MHz": 1.47, "highest_NQR_line_MHz": 0.411}}}, "structure": {"cell": {"a": 5.373, "c": 14.412}, "sites": [["Mg", "3a", 0, 0, 0], ["Mg", "3a", 0, 0, 0.4986], ["U", "3a", 0, 0, 0.2078], ["Mo", "3a", 0, 0, 0.7044], ["O", "9b", 0.0049, 0.7003, 0.1077], ["O", "9b", 0.0111, 0.3046, 0.6079]], "relaxed_in": "r²SCAN+U (U = 1 eV on uranium and 2.7 eV on Mo)", "starting_structure": "a calculated one from the Alexandria database"}, "ground_state": {"method": "r²SCAN+U", "program": "dft", "energy_above_hull_meV_per_atom": 43, "magnetic_order": "ferromagnetic"}, "notes_on_the_results": {"notes": ["In 10²¹ V/m², Vzz comes out as +14.2 (asymmetry 0.00) at U. That isn't given as a value, since the f shell may be partly filled, and this calculation can't be relied on for which of its orbitals are filled.", "The remaining notes are on the crystal's structure and ground state.", "The electrons with a U may settle in several states, and this is the lowest that a search found in this cell."]}, "run_times": {"this_property": ["r²SCAN+U single point with electric field gradients (10 atoms, 8×8×8 k-mesh, spin-polarised): 25 s on 16 vCPUs (Intel Xeon)."]}}